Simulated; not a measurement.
{"fragment": "CH2CC", "formula": "C3H2", "face": "RuAl(100)", "about": "Part of a network of reactions for the thermal atomic layer deposition of RuAl on itself. The slab was cut from the crystal at rev-vdW-DF2's lattice (a = 2.993 Å), and is 8.8 Å thick, with its lowest 57% of atoms held and Al outermost. In rev-vdW-DF2 it had the lowest surface energy of 8 endings of 5 low-index faces that aren't polar, each in its smallest cell, at chemical potentials midway between those of the film's equilibria with its two neighbouring solids. In rev-vdW-DF2's tests of this slab with Cl, CO and an adatom, a finer k-mesh than the energies' moved an energy of adsorption by up to 0.02 eV (0.9%), a wider cell (where the site was the same) by 0.02 eV (0.9%), and more held layers by 0.02 eV (1.2%), where the percentages are of those energies' mean size.", "method": "Plane-wave PAW DFT. rev-vdW-DF2 made the structures and vibrations, from starts that learned potentials proposed, and r²SCAN+rVV10, optB88-vdW and RPBE are single points on those structures. optB88-vdW is close kin to rev-vdW-DF2, so their agreement shows little, and RPBE has no dispersion, so it binds large fragments too weakly. A star marks what is adsorbed. Each fragment is alone in its cell on a clean face, where a film that grows is crowded and rough. Energies are electronic, with no zero-point energy unless they say so. The slab is Al48Ru36, with its lowest 48 atoms held, in a cell of 1.07 nm² by 25 Å, with a dipole correction. Its k-mesh is 2×2 shifted for structures and 3×3 for energies, which are extrapolated from a Gaussian smearing of 0.2 eV. Each energy had a search for lower electronic states. rev-vdW-DF2's also tested for a magnet, and the other methods have spin only where it found one. Free molecules and solids were relaxed in rev-vdW-DF2 too, in cells and meshes of their own, and each method has one cutoff for them and the slab. Atoms count as bonded within 1.22 times the sum of their covalent radii plus 0.1 Å, and hollows of different stacking aren't told apart. Wavenumbers are with the slab held still, so by the reduced mass the stretch of a bond to one of its atoms is too low, by up to about half where that atom is much the lighter.", "search": "The learned potential PET-MAD relaxed 112 starts, which were made by docking it at random sites. It then tried 64 changes to the lowest. Another learned potential relaxed 144 more starts. DFT relaxed 5 of the proposed structures.", "known_errors": ["Against 9 binding energies of H, O and small molecules on Ru, Rh and Ir, derived from measurements, the mean absolute error was 0.33 eV (29% of the mean size) in rev-vdW-DF2, 0.49 (43%) in r²SCAN+rVV10, 0.33 (29%) in optB88-vdW and 0.29 (25%) in RPBE. In rev-vdW-DF2, all of them were too strong. RPBE's error is mostly that of NH₃ and two alkanes, which it binds too weakly or not at all. In rev-vdW-DF2, 7 differences between them of over 0.2 eV (0.61 on average) were 25% off, and 100% had the right sign. So rev-vdW-DF2 missed our pass mark (0.2 eV and 25%, with differences under 50% off and 85% right in sign). Trends between faces are barely tested. No measured case had a halogen, a precursor or a large ligand, or was on Mo or a compound.", "A random 75 early fragments were searched again, about three times as hard and from another seed. In rev-vdW-DF2 that found a state over 0.1 eV lower (3% of a mean formation energy) in 6 of them, by at most 0.8 eV. The larger ones among them had had about 50 to 65 starts on PET-MAD, where later ones have 112."], "first_starts_that_became_something_else_on_PET-MAD": {"cyclo[CCCH2]*": 2}, "formation_energy_eV": {"reaction": "3 CH4(g) → CH2CC* + 5 H2(g)", "rev-vdW-DF2": 4.22, "r²SCAN+rVV10": 4.9, "optB88-vdW": 4.11, "RPBE": 5.03, "range": "0.92 eV, 20% of their mean size (0.79 eV without RPBE)", "signs": "agree"}, "in_rev-vdW-DF2": {"bonded": "C to 2 Al and 1 Ru; C to 2 Al; C to 1 Al", "bonds_to_the_slab_Å": {"C1–Al(s)": [1.97, 2.0], "C1–Ru(s)": [2.41], "C2–Al(s)": [2.04, 2.33], "C3–Al(s)": [2.12]}, "own_bonds_Å": {"C1–C2": 1.41, "C2–C3": 1.43, "C3–H4": 1.1, "C3–H5": 1.1}, "bader_charge_e": -2.57, "bader_charges_e": {"C1": -1.4, "C2": -0.68, "C3": -0.49, "H4": 0.01, "H5": -0.0}, "work_function_eV": {"clean": 3.36, "with_it": 3.91}, "d_band_centre_of_the_bonded_atoms_when_clean_eV": -1.24, "largest_move_of_a_slab_atom_Å": 0.19, "poses_and_their_eV_above_it_on_the_structures_mesh": [["C to 2 Al and 1 Ru; C to 2 Al; C to 1 Al", 0.0], ["C to 2 Al; C to 1 Al", 0.08]], "structure_Å": "C1 0.00 0.00 1.06; C2 1.15 -0.65 1.56; C3 1.11 -1.92 2.20; H4 0.18 -2.19 2.73; H5 2.03 -2.33 2.64; Ru(s) 0.45 -0.39 -1.27; Al(s) 0.01 1.72 0.10; Al(s) -1.63 -0.76 0.19; Al(s) 2.53 0.00 0.19; Al(s) 0.92 -2.52 0.18"}, "run_times": ["a search for a fragment's poses with the learned potential PET-MAD (89 atoms): 535 s on 16 vCPUs (AMD EPYC).", "relaxations with a learned potential, and not DFT (89 atoms): 18 s on one shared H100.", "rev-vdW-DF2 relaxation of a slab, 6 runs (84 to 89 atoms): 28 to 212 s each on 16 vCPUs (AMD EPYC).", "rev-vdW-DF2 single point on a slab, with a search for lower electronic states, 4 runs (84 to 89 atoms): 19 to 294 s each on 16 vCPUs (AMD EPYC).", "r²SCAN+rVV10 single point on a slab, with a search for lower electronic states, 2 runs (84 to 89 atoms): 89 to 145 s each on 16 vCPUs (AMD EPYC).", "optB88-vdW single point on a slab, with a search for lower electronic states, 2 runs (84 to 89 atoms): 42 to 58 s each on 16 vCPUs (AMD EPYC).", "RPBE single point on a slab, with a search for lower electronic states, 2 runs (84 to 89 atoms): 21 to 43 s each on 16 vCPUs (AMD EPYC).", "rev-vdW-DF2 force constants of an adsorbate by finite differences in the DFT code (89 atoms): 480 s on 16 vCPUs (AMD EPYC)."]}